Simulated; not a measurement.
{"formula": "Cs2MoBrCl6", "space_group": "P-1", "property": "effective masses", "method": {"name": "r²SCAN+U+rVV10 without spin–orbit coupling or phonons, as the bare bands' conductivity masses, averaged over each edge's carriers at 300 K", "program": "The DFT code and BoltzTraP2 26.3.1"}, "notes": ["A carrier's mass is the harmonic mean over directions.", "The distance to the next band is the least at one k-point, among the states within 0.1 eV of the edge.", "A density-of-states mass is that of one band with both spins which would hold as many carriers.", "The moments are held in their order, which a real crystal may have lost at 300 K. Another order, even of nearly the same energy, can halve or double a heavy mass.", "These masses can depend strongly on the U, and with the same U two codes differed by a quarter in one of our tests. Real carriers in such a crystal may hop as small polarons, which are left out.", "Coordinates of k are in the reciprocal axes of the conventional cell.", "The remaining notes are on the crystal's structure and ground state.", "A non-collinear magnetic order, of which none was calculated, may be lower.", "r²SCAN+U+rVV10 can choose the wrong magnetic order, or give one to a crystal that really has none."], "caution": "Some of these results are doubtful; see the notes after them.", "structure": {"cell": {"a": 5.9, "b": 7, "c": 8.686, "alpha": 109.25, "beta": 108.97, "gamma": 92.05}, "sites": [["Cs", "2i", 0.4049, 0.6318, 0.2802], ["Mo", "1a", 0, 0, 0], ["Br", "1g", 0, 0.5, 0.5], ["Cl", "2i", 0.1643, 0.2, 0.8746], ["Cl", "2i", 0.1844, 0.7227, 0.8819], ["Cl", "2i", 0.3583, 0.1243, 0.2645]], "relaxed_in": "r²SCAN+U+rVV10 (U = 2.7 eV on Mo)", "starting_structure": "a calculated one from the Alexandria database"}, "values": {"electron_mass_mₑ": 3.5, "electron_masses_by_direction_mₑ": {"at 4° from [011]": 1.5, "at 22° from the normal to the bc plane": 8.3, "at 3° from [1−11]": 13}, "electron_density_of_states_mass_mₑ": 6.6, "effective_density_of_conduction_states_at_300_K_per_cm3": 4.2e+20, "conduction_bottom_at": "near k = (0, 0, 0.2)", "distance_to_the_next_conduction_band_of_its_spin_eV": 0.0, "distance_to_the_conduction_bottom_of_the_other_spin_eV": 1.21, "hole_mass_mₑ": 2.4, "hole_masses_by_direction_mₑ": {"at 5° from [011]": 1.1, "at 3° from the normal to the bc plane": 4.7, "at 8° from [01−1]": 7.6}, "hole_density_of_states_mass_mₑ": 1.9, "effective_density_of_valence_states_at_300_K_per_cm3": 6.4e+19, "valence_top_at": "Γ", "distance_to_the_next_valence_band_of_its_spin_eV": 0.01, "distance_to_the_valence_top_of_the_other_spin_eV": 0.09}, "ground_state": {"method": "r²SCAN+U+rVV10", "program": "dft", "energy_above_hull_meV_per_atom": 117, "magnetic_order": "ferrimagnetic", "kind_of_order_is_decided_in_this_method": false}, "notes_on_the_results": {"notes": ["HSE06 puts the conduction bottom at Γ, so the electrons' masses may differ from these.", "The remaining notes are on the crystal's structure and ground state.", "The crystal's relaxation began in space group P1 with 10 atoms in the primitive cell, and ended within 0.03 Å of the higher symmetry of space group P-1.", "The magnetic order is undecided, since the lowest states are too close to rank with confidence.", "The gap depends on the order: in r²SCAN+U+rVV10 and on the same k-points, another state, with opposed spins and no net moment, has a gap that is 0.08 eV wider.", "The gap in r²SCAN+U+rVV10 may be too narrow, but a U on Mo or W can also open a gap in a crystal that is really a metal."], "on_the_method": {"known_error": "We have no test on magnets or on bands as narrow as its electrons', whose masses depend strongly on the functional and the U, and whose real carriers often hop as small polarons."}}, "run_times": {"this_property": ["r²SCAN+U+rVV10 single point with band energies, 6 runs (10 atoms, 162 k-points, spin-polarised): from 34 s (bands at 91 k-points) to 2.0 min (bands at 320 k-points) on 16 vCPUs (Intel Xeon), summing to 6.4 min.", "BoltzTraP2, band interpolation and Boltzmann transport (10 atoms, 5 bands, 624 irreducible k-points): 8 s on 4 vCPUs (AMD EPYC).", "Together these used 1.7 vCPU-hours."]}}